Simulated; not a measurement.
{"formula": "ScZr2Zn5", "space_group": "I4/mmm", "property": "Bader charges", "method": {"name": "r²SCAN, with Bader's analysis of the density", "program": "our DFT code", "known_error": "In our tests on over 100 crystals, our DFT code's and VASP's mean charges of an element differed by 0.01 e in the median, and by about 0.3 e at most, in perchlorates, where our DFT code's match a calculation with all the electrons."}, "notes": ["Sites are numbered by element in the order of the structure's list, and are given only where an element's atoms differ by 0.05 e or more.", "A Bader charge is not an oxidation state: in a salt it's usually smaller, and in an alloy it also counts how the atoms share the space.", "Our own script averages the atoms' charges, and gives any maximum of the density on a bond between two like atoms of a non-metal or metalloid to those atoms.", "Electrons between the atoms, as in an electride, count as an atom's unless the density has a maximum there."], "values": {"mean_charges_e": {"Sc": 1.42, "Zr": 1.07, "Zn": -0.71}, "charges_of_unlike_sites_e": {"Zn1": -0.24, "Zn2": -0.83}, "mean_basin_volumes_Å3": {"Sc": 11.4, "Zr": 16.7, "Zn": 18.3}}, "structure": {"cell": {"a": 4.468, "c": 13.642}, "sites": [["Sc", "2a", 0, 0, 0], ["Zr", "4e", 0, 0, 0.2602], ["Zn", "2b", 0, 0, 0.5], ["Zn", "8g", 0, 0.5, 0.1151]], "relaxed_in": "r²SCAN", "starting_structure": "a calculated one from the Alexandria database"}, "ground_state": {"method": "r²SCAN", "program": "our DFT code", "energy_above_hull_meV_per_atom": 64, "magnetic_order": "none"}, "run_times": {"this_property": ["Our DFT code, r²SCAN single point with Bader charges (8 atoms, 800 k-points): 23 s on 4 vCPUs (AMD EPYC)."]}}